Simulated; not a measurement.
{"formula": "Ba3Zr2O7", "space_group": "I4/mmm", "property": "elastic stiffness", "method": {"name": "r²SCAN, from the stresses under strains of about 1% with the atoms relaxed, at 0 K", "program": "dft", "known_error": "In our tests of r²SCAN on semiconductors and insulators without moments, the bulk modulus was typically 6% from the measured one (167 crystals), and the shear modulus 4%, mostly too high (57)."}, "notes": ["The constants are the independent ones, in Voigt's notation, with x along a and y in the plane of a and b.", "The first three moduli are a polycrystal's, as Hill's means of Reuss's and Voigt's bounds, and they give the sound speeds and the Debye temperature. The hydrostatic bulk modulus is a single crystal's, in the limit of zero pressure. The minimum conductivity is Cahill's estimate of what vibrations alone would carry in the same solid fully disordered, at high temperature, and isn't the crystal's.", "An elastically stable crystal can still have unstable vibrations.", "The remaining notes are on the crystal's structure and ground state.", "The gap in r²SCAN is typically 20 to 30% too narrow, by our tests."], "values": {"bulk_modulus_GPa": 130, "shear_modulus_GPa": 70.5, "young_modulus_GPa": 179, "poisson_ratio": 0.27, "elastically_stable": true, "elastic_constants_GPa": {"C11": 260, "C12": 67.4, "C13": 73.7, "C33": 225, "C44": 55.0, "C66": 74.0}, "density_g_per_cm3": 6.08, "hydrostatic_bulk_modulus_GPa": 130, "bulk_modulus_bounds_GPa": [130, 131], "shear_modulus_bounds_GPa": [68.8, 72.2], "universal_anisotropy_index": 0.25, "bulk_over_shear_modulus": 1.85, "young_moduli_along_x_y_z_GPa": [228, 228, 192], "linear_compressibilities_along_x_y_z_per_TPa": [2.41, 2.41, 2.86], "longitudinal_sound_speed_km_per_s": 6.08, "transverse_sound_speed_km_per_s": 3.41, "mean_sound_speed_km_per_s": 3.79, "debye_temperature_K": 447, "minimum_lattice_thermal_conductivity_W_per_m_K": 1.1}, "structure": {"cell": {"a": 4.203, "c": 21.854}, "sites": [["Ba", "2a", 0, 0, 0], ["Ba", "4e", 0, 0, 0.186], ["Zr", "4e", 0, 0, 0.4027], ["O", "2b", 0, 0, 0.5], ["O", "4e", 0, 0, 0.307], ["O", "8g", 0, 0.5, 0.0962]], "relaxed_in": "r²SCAN", "starting_structure": "a calculated one from the Materials Project"}, "ground_state": {"method": "r²SCAN", "program": "dft", "energy_above_hull_meV_per_atom": 0, "magnetic_order": "none"}, "run_times": {"this_property": ["r²SCAN relaxation in a fixed cell for the elastic constants, 3 runs (12 atoms, 100 k-points): from 13 s (5 steps) to 42 s (7 steps) on 16 vCPUs (AMD EPYC), summing to 71 s.", "r²SCAN relaxation in a fixed cell for the elastic constants, 2 runs (12 atoms, 100 k-points): 7 s (1 step) and 61 s (6 steps) on 4 vCPUs.", "Together these used 23 vCPU-minutes."]}}